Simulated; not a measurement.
{"formula": "MgCd2Te3", "space_group": "Cc", "property": "band gap", "method": {"name": "HSE06, without phonons or spin–orbit coupling, but for the values that name the coupling", "program": "dft", "known_error": "In our tests on 150 semiconductors to which it gave 1 to 4 eV, HSE06 missed the measured gap by 0.3 eV on average, and was up to about 1 eV too narrow in ionic ones."}, "notes": ["The change that spin–orbit coupling makes to the gap is from HSE06 made self-consistent with it.", "In our tests on 16 gaps under 4 eV, HSE06 with the coupling was 0.2 eV narrower than measured on average, and it can be 1 eV narrower in an ionic crystal."], "structure": {"cell": {"a": 7.946, "b": 13.766, "c": 7.953, "beta": 109.47}, "sites": [["Mg", "4a", 0, 0.0829, 0], ["Cd", "4a", 0.0007, 0.2493, 0.5018], ["Cd", "4a", 0.0013, 0.4166, 0.0012], ["Te", "4a", 0.3715, 0.0836, 0.1244], ["Te", "4a", 0.3776, 0.2522, 0.6251], ["Te", "4a", 0.3784, 0.4189, 0.1291]], "relaxed_in": "r²SCAN+rVV10", "starting_structure": "a calculated one from the Alexandria database"}, "values": {"band_gap_eV": 2.15, "gap_type": "direct", "valence_top_at": "Γ", "conduction_bottom_at": "Γ", "least_direct_gap_eV": 2.15, "band_gap_with_spin_orbit_eV": 1.86, "least_direct_gap_with_spin_orbit_eV": 1.86}, "ground_state": {"method": "r²SCAN+rVV10", "program": "dft", "energy_above_hull_meV_per_atom": 2, "band_gap_eV": 1.79, "band_gap_with_spin_orbit_eV": 1.53, "magnetic_order": "none"}, "run_times": {"this_property": ["HSE06 single point, 2 runs (12 atoms): 19 s (3×3×3 k-mesh) and 20 s (12 k-points) on 16 vCPUs (AMD EPYC).", "HSE06+SOC single point (12 atoms, 12 k-points): 77 s on 16 vCPUs (AMD EPYC).", "Together these used 31 vCPU-minutes."]}}